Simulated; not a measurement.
{"formula": "InSiP3", "space_group": "Pnma", "property": "point defect", "of": {"defect": "S on P's site", "site": ["P", "4c", 0.1296, 0.25, 0.1011]}, "method": {"name": "DD-RSH-CAM supercell at one k-point, with the atoms held where r²SCAN left them after a search in PBEsol, and corrected for its size", "program": "VASP 6.6.1, with our DFT code for the band gap and the permittivities, and pydefect 0.10.1 for the correction", "known_error": "Seventeen donors' levels were 0.19 eV from measured ones on average, but the six deeper than 0.1 eV were 0.4 off and the worst 1.7."}, "notes": ["Charges from +1 to −1 were calculated, in a supercell of 80 atoms whose images lie 12.2 Å apart. There, at one mean-value k-point, away from Γ, VASP relaxed twelve defect structures with PBEsol, and then, with r²SCAN, the best at each charge that the defect held. A relaxation stops, often at its first step in the second functional, once it is predicted to gain under 4 meV more in the first or 8 meV in the second, and that gain is counted. One that runs out of steps may have up to 50 meV left. The size correction (after Kumagai and Oba) uses a static permittivity of 19 to 27 by axis. Of two sites it is on the one that is lowest at a charge of +1, by 0.24 eV in PBEsol. Its other charges were started only there, and on another site its levels may differ.", "Only the nearest neighbours are listed, so longer bonds may be left out.", "A shallow level's depth isn't the hybrid's own, since the model takes its mass and permittivity from the study in r²SCAN."], "caution": "The crystal's structure or ground state is in some doubt; see the notes after the results.", "values": {"host_band_gap_eV": 0.46, "stable_charges": [1, 0], "transition_levels": [{"charges": "+1/0", "above_valence_band_eV": 0.45, "below_conduction_band_eV": 0.01, "kind": "shallow donor"}]}, "structure": {"cell": {"a": 6.124, "b": 10.182, "c": 6.58}, "sites": [["In", "4a", 0, 0, 0], ["Si", "4c", 0.0005, 0.25, 0.4199], ["P", "4c", 0.1296, 0.25, 0.1011], ["P", "8d", 0.0968, 0.0665, 0.5927]], "relaxed_in": "r²SCAN", "starting_structure": "a calculated one from the Alexandria database"}, "ground_state": {"method": "r²SCAN", "program": "our DFT code", "energy_above_hull_meV_per_atom": 19, "magnetic_order": "none"}, "notes_on_the_results": {"notes": ["VASP then ran DD-RSH-CAM on three of the defect's structures and on the perfect cell, with the atoms held. Those are the states that were stable in r²SCAN or might become so, and the hybrid hasn't tested any other charge. The valence-band top is the perfect cell's highest level, moved by r²SCAN's step from its k-point to the true top, and the gap of 0.5 eV is DD-RSH-CAM's by our DFT code. DD-RSH-CAM's share of exact exchange falls from 100% at short range to 8% at long range, which is the inverse of the crystal's electronic permittivity, and is half way between at 0.4 Å.", "As the Fermi level rises through the gap, the defect's charge goes from +1 to 0. (+1/0) is shallow: no deeper state of its electron was found, and a hydrogen-like model with a calculated band mass of 0.41 free-electron masses binds it by roughly 0.01 eV. No negative state was found to be stable in the gap (though the crossing (+1/−1) lies only 0.13 eV inside the conduction band).", "Counting from the valence-band top, the study from r²SCAN's energies, in HSE06's gap of 0.5 eV, has (+1/0) shallow, about 0.01 eV from the conduction-band bottom by a hydrogen-like model.", "At a charge of +1, it has 2 Si at 2.22 to 2.26 Å, where P had 2 Si at 2.24 to 2.28 Å.", "In DD-RSH-CAM some of the charge is in a band at a charge of 0, so that state is left out.", "At a charge of −1 the extra electrons spread widely from each of the search's usual starting structures that settled in PBEsol, whose conduction band lies too low. So four distorted starting structures were relaxed again at a k-point where that band lies 0.32 eV higher. The lowest structure that kept those electrons localised was relaxed in r²SCAN at the usual k-point, and kept them there too.", "These further numbers aren't settled. A state at a charge of 0 isn't counted, since some of the charge is in a band. If it is counted, then by DD-RSH-CAM's own states, at +1, 0 and −1, (+1/0) lies 0.13 eV inside the conduction band. The energy of so spread an electron depends on the cell. At its one k-point, the perfect crystal's lowest empty level lies 0.35 eV above the conduction-band bottom, and the electron gains up to 0.12 eV by exchange with itself.", "The remaining notes are on the crystal's structure and ground state.", "In r²SCAN, a gap as narrow as this crystal's is often half the real one, or less."]}, "run_times": {"this_property": ["Our DFT code, r²SCAN DFPT permittivity and Born charges with their ground state (20 atoms, 90 k-points, 360-point k-mesh for the density and further k-points of its own for the field's response): 69 s on 16 vCPUs (AMD EPYC).", "Our DFT code, RPA@r²SCAN dielectric matrix at one q-point with its ground state (20 atoms, 2 k-points, 1,712 empty bands, 150 eV screening cutoff): 46 s on 16 vCPUs (AMD EPYC).", "Our DFT code, DD-RSH-CAM single point (20 atoms, 54 k-points): 37 s on 32 vCPUs (AMD EPYC).", "Our DFT code, DD-RSH-CAM's screened stand-in single point with band energies, 3 runs (20 atoms, 54 k-points): from 90 s (bands at 2 k-points) to 3.2 min (bands at 14 k-points) on 32 vCPUs, summing to 7.7 min.", "Our DFT code, r²SCAN single point (20 atoms, 24 k-points): 14 s on 4 vCPUs (Intel Xeon).", "Our DFT code, HSE06 single point with band energies, 3 runs (20 atoms, 54 k-points): from 1.9 min (bands at 2 k-points) to 6.5 min (bands at 14 k-points) on 32 vCPUs (Intel Xeon), summing to 13 min.", "Our DFT code, r²SCAN single point with band energies (20 atoms, 75 k-points, bands at 4 k-points): 19 s on 4 vCPUs (Intel Xeon).", "Our DFT code, r²SCAN DFPT Γ-point phonons, permittivity and Born charges with their ground state (20 atoms, 90 k-points, 360-point k-mesh for the density and further k-points of its own for the field's response): 3.6 min on 16 vCPUs (Intel Xeon).", "pydefect, finite-size charge corrections, 14 runs: 1 to 3 s each on 4 vCPUs, summing to 28 s.", "Its runs, timed or not, include those on the perfect crystal, and the semilocal search for the defect's structures."]}}